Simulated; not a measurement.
{"formula": "Sr6Bi2SbI3", "space_group": "C2/m", "property": "relaxed structure and formation energy", "method": {"name": "r²SCAN+rVV10", "program": "our DFT code"}, "notes": ["A learned potential took the relaxation's first steps, and DFT finished it. No distortion of lower symmetry was looked for, except any that an order of spins or orbitals brings, so the crystal may be unstable against one.", "The values with spin–orbit coupling rest on a further run, with no atom moved. All the others leave it out. In our tests on six compounds, our DFT code and VASP differed by 0.01 eV per atom on average in the coupling's effect on the formation energy.", "The hull is built from a list of measured and predicted phases of these elements, in the same method. Most of those were relaxed by a learned potential and then loosely by DFT, which in a few left the potential's cell as it was.", "Without spin–orbit coupling, which lowers free atoms of Tl, Pb, Bi and Po, the cohesive energy is too high.", "A label such as Sr1 counts that element's sites, in the structure's order.", "Our list of phases has no other structure of this formula, so none was compared.", "Without spin–orbit coupling, the gap in r²SCAN+rVV10 of a compound of Pb, Bi or Po can be far wider than the real one, as it is in PbTe and Bi₂Te₃.", "With spin–orbit coupling a gap in r²SCAN+rVV10 is usually too narrow, so it needn't be nearer the real one than the gap without."], "structure": {"cell": {"a": 8.431, "b": 14.603, "c": 8.276, "beta": 109.84}, "sites": [["Sr", "4i", 0.2586, 0, 0.7851], ["Sr", "8j", 0.2368, 0.1651, 0.2151], ["Bi", "4g", 0, 0.3333, 0], ["Sb", "2a", 0, 0, 0], ["I", "2d", 0, 0.5, 0.5], ["I", "4h", 0, 0.1664, 0.5]], "relaxed_in": "r²SCAN+rVV10", "before_relaxation": {"source": "a calculated one from the Alexandria database", "space_group": "C2/m", "cell": {"a": 8.514, "b": 14.747, "c": 8.429, "beta": 109.67}, "sites": [["Sr", "4i", 0.2586, 0, 0.7873], ["Sr", "8j", 0.2357, 0.1647, 0.2129], ["Bi", "4g", 0, 0.3332, 0], ["Sb", "2a", 0, 0, 0], ["I", "2d", 0, 0.5, 0.5], ["I", "4h", 0, 0.1663, 0.5]]}}, "values": {"formation_energy_eV_per_atom": -1.505, "energy_above_hull_meV_per_atom": 13, "cohesive_energy_eV_per_atom": 3.5, "band_gap_eV": 1.3, "gap_is_direct": false, "least_direct_gap_eV": 1.55, "density_g_per_cm3": 5.01, "volume_Å3_per_atom": 39.94, "magnetic_order": "none", "formation_energy_with_spin_orbit_eV_per_atom": -1.49, "band_gap_with_spin_orbit_eV": 0.9, "least_direct_gap_with_spin_orbit_eV": 1.16, "dimensions_of_bonding": 3, "is_polar": false, "nearest_neighbours_Å": {"Sr–Sb": 3.25, "Sr–Bi": 3.28, "Sr–I": 3.57}, "neighbours": {"Sr1": "1 Sb at 3.25 Å, 2 Bi at 3.28 Å and 3 I (2 at 3.57 and 1 at 3.60 Å)", "Sr2": "1 Sb at 3.25 Å, 2 Bi at 3.28 Å and 3 I (2 at 3.57 and 1 at 3.60 Å)", "Bi": "6 Sr at 3.28 Å [octahedron, angles 83 to 96°]", "Sb": "6 Sr at 3.25 Å [octahedron, angles 84 to 96°]", "I1": "6 Sr (4 at 3.57 and 2 at 3.60 Å) [ISr₆ octahedron, angles 85 to 95°]", "I2": "6 Sr (4 at 3.57 and 2 at 3.60 Å) [ISr₆ octahedron, angles 85 to 95°]"}, "lowest_mixture_of_other_formulas": [{"formula": "Sr2BiI", "space_group": "C2/c", "share_of_atoms": 0.667, "formation_energy_eV_per_atom": -1.484, "structure_is_from": "Alexandria"}, {"formula": "Sr2SbI", "space_group": "C2/c", "share_of_atoms": 0.333, "formation_energy_eV_per_atom": -1.586, "structure_is_from": "OQMD"}], "energy_above_that_mixture_meV_per_atom": 13}, "notes_on_the_results": {"notes": ["Through its 3 I, each Sr shares edges with 3 Sr, and corners with 9 Sr (Sr–I–Sr 85 to 180°). That count leaves out Bi and Sb.", "The formation energy is relative to fcc Sr (ferromagnetic in r²SCAN+rVV10, unlike the real metal; the moments lower that metal by about 8 meV per Sr atom), rhombohedral Bi, rhombohedral Sb and solid I₂.", "No moments survive from a start with parallel spins.", "The band gap is indirect, from Γ to the zone-boundary point k = (0.5, 0.5, −0.5). The least direct gap lies at Γ. Here k is in the reciprocal axes of the conventional cell."], "on_the_method": {"known_error": "On compounds with a large volume per atom in our tests, it missed measured formation enthalpies by 0.06 eV per atom and volumes by 1.7% on average. Its competing phases and elements may have used any of our builds. Put on one zero, their energies agreed within 0.13 meV per atom in nine of ten, but about one magnetic run in fifty ended in another state."}}, "run_times": {"relaxation_and_ground_state": ["The learned potential PET-MAD, first guess at the structure, which DFT may not use (12 atoms): 11 s on 4 vCPUs (AMD EPYC).", "Our DFT code, r²SCAN+rVV10 single point, 2 runs (12 atoms): 15 s (18 k-points) and 32 s (3×3×3 k-mesh, spin-polarised) on 4 vCPUs (Intel Xeon).", "Our DFT code, r²SCAN+rVV10 relaxation, 2 runs (12 atoms): 6 s (3×3×3 k-mesh, 5 steps) and 9 s (100 k-points, 2 steps) on 16 vCPUs (AMD EPYC).", "Our DFT code, r²SCAN+rVV10 single point with band energies, 2 runs (12 atoms, 3×3×3 k-mesh): 8 s (bands at 47 k-points) and 29 s (bands at 75 k-points) on 16 vCPUs.", "Our DFT code, r²SCAN+rVV10+SOC single point with band energies, 2 runs (12 atoms, 18 k-points): 9 s (bands at 11 k-points) and 22 s (with a search for the band edges over many further k-points) on 16 vCPUs.", "Together these used 26 vCPU-minutes."]}}